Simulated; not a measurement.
{"formula": "Cs3AcU2Te6", "space_group": "C2/m", "property": "magnetic ordering temperature, exchange couplings and magnons", "method": {"name": "r²SCAN+rVV10 fit to collinear orders' energies, with a classical Monte Carlo", "program": "The DFT code and UppASD 6.0.2", "known_error": "Our tests had too few crystals with such spins to give its error."}, "notes": ["These values belong to the calculated collinear order, which may well not be the real one, and another order would have others.", "The couplings are from the energies of collinear orders, with the relaxed crystal held. 14 runs were made, in cells of up to 24 atoms. The k-meshes have 18 to 36 points.", "The Curie–Weiss temperature is much rougher than an ordering temperature, and can have the wrong sign where couplings compete.", "With the same couplings, quantum spins S would have mean-field and Curie–Weiss temperatures (S + 1)/S times as large as these classical ones.", "The remaining notes are on the crystal's structure and ground state.", "A partly filled 5f shell has several states in r²SCAN, and a calculation can end in one that is up to 0.1 eV per atom above the lowest, with another gap and another ranking of the magnetic orders.", "The ground state's moments on uranium are the spins alone, without the orbital moments that spin–orbit coupling brings. The real moments on uranium, and their order, may be quite different, or they may vanish.", "The ground state's two gaps alone don't show whether spin–orbit coupling has inverted the bands.", "With spin–orbit coupling a gap in r²SCAN+rVV10 is usually too narrow, unless the bands are inverted, so it needn't be nearer the real one than the gap without.", "r²SCAN+rVV10 can choose the wrong magnetic order, or give one to a crystal that really has none."], "caution": "Some of these results are doubtful; see the notes after them.", "values": {"curie_temperature_K": null}, "structure": {"cell": {"a": 8.179, "b": 14.16, "c": 9.287, "beta": 107.08}, "sites": [["Cs", "2a", 0, 0, 0], ["Cs", "4g", 0, 0.337, 0], ["Ac", "2d", 0, 0.5, 0.5], ["U", "4h", 0, 0.1671, 0.5], ["Te", "4i", 0.2212, 0, 0.6981], ["Te", "8j", 0.2391, 0.3277, 0.6999]], "relaxed_in": "r²SCAN+rVV10", "starting_structure": "a calculated one from the Alexandria database"}, "ground_state": {"method": "r²SCAN+rVV10", "program": "dft", "energy_above_hull_meV_per_atom": 0, "magnetic_order": "ferromagnetic", "kind_of_order_is_decided_in_this_method": false}, "notes_on_the_results": {"notes": ["Because of the f moments of U, none of the figures below is given as a value.", "They are fitted to E = −Σ J e·e over pairs of unit vectors, so a positive J favours parallel spins. There are 6 couplings, out to 9.3 Å, which take in those of longer bonds. Of the couplings, 4 are too small to tell from none, and taken as none. The fit misses the energies by 0.25 meV per spin, where those energies span 6.6 meV per spin. So large a misfit could hide weak couplings that matter, so the results are rough. The spins are U 3.0 μB, by the orders' net moments. Spin–orbit coupling is left out, and the functional describes the f moments of U badly, so what follows may be far from the truth.", "The chief couplings in meV, each with the first atom's number of such neighbours: U–U +1.99 (2 at 4.72 Å), +2.19 (1 at 4.73 Å).", "All of one atom's couplings add up to: U +6.18 meV.", "In the model this order is stable against every small turn, so no spiral, canting or other order lies lower.", "In a classical Monte Carlo (UppASD) it orders at 8.7 K, against 24 K in mean field. In one direction its order has next to no stiffness, since its layers or chains are hardly coupled or since couplings cancel, and a lone layer or chain of such spins never quite orders. So the Monte Carlo's figure is only an estimate: the temperature at which the order spreads across the finite sample that was simulated, or across one of its layers. Whether and where the real crystal orders would depend on its anisotropy and on quantum fluctuations, which are left out. The Curie–Weiss temperature is +24 K for these classical spins.", "Magnons, by UppASD's linear spin-wave theory without anisotropy: their band is 8.2 meV wide, and some spins twist almost freely, at least in one direction, so no stiffness is given for the long waves.", "The remaining notes are on the crystal's structure and ground state.", "The magnetic order is undecided, since the lowest states are too close to rank with confidence.", "The gap depends on the order: in r²SCAN+rVV10 and on the same k-points, another state, with opposed spins and no net moment, has a gap that is 0.08 eV wider.", "In r²SCAN+rVV10, a gap as narrow as this crystal's is often half the real one, or less."]}, "run_times": {"this_property": ["r²SCAN+rVV10 single point, 14 runs (spin-polarised): from 4.8 min (12 atoms, 36 k-points) to 35 min (24 atoms, 18 k-points) on 16 vCPUs (Intel Xeon), summing to 4.4 h.", "UppASD, classical Heisenberg Monte Carlo temperature scan with the model's ground state and spin waves (2 spins and 3 couplings per cell, supercells of some thousands of spins): 27 s on 16 vCPUs (AMD EPYC).", "Together these used 70 vCPU-hours."]}}